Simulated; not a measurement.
{"formula": "Rb3NaCo2Cl8", "space_group": "P-3m1", "property": "effective masses", "method": {"name": "r²SCAN+U+rVV10 without spin–orbit coupling or phonons, as the bare bands' conductivity masses, averaged over each edge's carriers at 300 K", "program": "The DFT code and BoltzTraP2 26.3.1"}, "notes": ["A carrier's mass is the harmonic mean over directions.", "The distance to the next band is the least at one k-point, among the states within 0.1 eV of the edge.", "The masses are averaged over magnetic domains.", "The moments are held in their order, which a real crystal may have lost at 300 K. Another order, even of nearly the same energy, can halve or double a heavy mass.", "These masses can depend strongly on the U, and with the same U two codes differed by a quarter in one of our tests. Real carriers in such a crystal may hop as small polarons, which are left out.", "The remaining notes are on the crystal's structure and ground state.", "In our tests on five chlorides and bromides, the gap in r²SCAN with a U was up to 1.5 eV too narrow.", "r²SCAN+U+rVV10 can choose the wrong magnetic order, or give one to a crystal that really has none."], "caution": "Some of these results are doubtful; see the notes after them.", "values": {"electron_mass_mₑ": 24, "electron_masses_by_direction_mₑ": {"in the ab plane": 38, "along c": 14}, "electron_density_of_states_mass_mₑ": 8.9, "effective_density_of_conduction_states_at_300_K_per_cm3": 6.7e+20, "distance_to_the_next_conduction_band_of_its_spin_eV": 0.04, "hole_mass_mₑ": 24, "hole_masses_by_direction_mₑ": {"in the ab plane": 19, "along c": 50}, "hole_density_of_states_mass_mₑ": 14, "effective_density_of_valence_states_at_300_K_per_cm3": 1.3e+21, "distance_to_the_next_valence_band_of_its_spin_eV": 0.0}, "structure": {"cell": {"a": 7.13, "c": 9.104}, "sites": [["Rb", "1a", 0, 0, 0], ["Rb", "2d", "1/3", "2/3", 0.3794], ["Na", "1b", 0, 0, 0.5], ["Co", "2d", "1/3", "2/3", 0.7951], ["Cl", "2d", "1/3", "2/3", 0.039], ["Cl", "6i", 0.1663, 0.8337, 0.6896]], "relaxed_in": "r²SCAN+U+rVV10 (U = 2.3 eV on Co)", "starting_structure": "a calculated one from the Alexandria database"}, "ground_state": {"method": "r²SCAN+U+rVV10", "program": "dft", "energy_above_hull_meV_per_atom": 29, "magnetic_order": "antiferromagnetic"}, "notes_on_the_results": {"notes": ["The magnetic cell is twice as large as the crystal's primitive cell. That folds the bands, so the next band can be the same one, brought from another wavevector.", "A check of the slopes at some points suggests that the interpolation makes the holes about 8% too heavy."], "on_the_method": {"known_error": "We have no test on magnets or on bands as narrow as its electrons' and holes', whose masses depend strongly on the functional and the U, and whose real carriers often hop as small polarons."}}, "run_times": {"this_property": ["r²SCAN+U+rVV10 single point with band energies, 6 runs (28 atoms, 72 k-points, spin-polarised): from 49 s (bands at 143 k-points) to 3.7 min (bands at 160 k-points) on 16 vCPUs, summing to 12 min.", "BoltzTraP2, band interpolation and Boltzmann transport (28 atoms, 28 bands, 129 irreducible k-points): 5 s on 4 vCPUs (Intel Xeon).", "Together these used 3.1 vCPU-hours."]}}